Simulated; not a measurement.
{"material": "amorphous SiO₂/largely crystalline HfO₂ with an oxide layer of 75% La and 25% Tl", "family": "dipole layers between amorphous silica and largely crystalline hafnia", "design": {"dopant": "Tl", "codopant": "La", "share": 75}, "added_cations_1e14_per_cm2": {"La": 5.44, "Tl": 1.81}, "method": "Learned potentials made this structure. NEP89 quenched the two films, and PET-MAD relaxed them, and then, with every mass set to 25 u, melted the middle of the stack at 5000 K, held it at 3200 K for 4.5 ps, cooled it to 1400 K in 9 ps and then to 100 K, and relaxed it. r²SCAN at 500 eV (PAW, Γ point, dipole correction) then relaxed it for up to 12 steps, towards 0.12 eV/Å. Atoms tagged 0 stayed where the potentials put them, and those tagged 2 moved as one body. The undoped stacks' and crystalline oxides' values were calculated beforehand in the DFT code, with the same PAW files. A threshold shift is the vacuum step of a blank, which is the same stack with a layer of HfO₂, less this stack's.", "check_against_measurements": "This method missed its check: for six elements, differences between mean shifts were 0.32 V off, where 0.25 was allowed and predicting no change gives 0.44. That supports a large change's direction, and not its size. The other quantities are unchecked. No measured shift was compared for Tl.", "limits": "There is no silicon channel, gate metal or fixed charge, and the layer was put at the interface by hand. The potentials have no explicit long-range electrostatics. PET-MAD's energies favour large dipoles more than r²SCAN's do, so it probably exaggerates differences between layers. The slab's free faces can set its gap. The melt's height is fixed by an assumed volume for each oxide, which the added thickness mostly repeats.", "note": "This is one small glass. Its step scatters from glass to glass by 0.6 to 1.2 V, depending on the layer, so only the mean of many is a prediction. A state's shares are as the DFT code divides it among the atoms, and another division would give other shares.", "zero_of_the_shifts": "The blank only adds HfO₂ to HfO₂, which should shift nothing, yet its vacuum step lies 0.26 ± 0.05 V from that of the stack with no layer, for an unknown cause. So the zero of these shifts is unsure by about that much, and those from the blank were mostly more negative than the measured ones.", "threshold_shift_of_all_cells_V": {"mean": -0.825, "standard_error": 0.069, "cells": 127, "mean_from_the_stack_with_no_layer": -0.556}, "r2SCAN": {"vacuum_step_hafnia_less_silica_eV": -1.561, "slab_gap_eV": 3.569, "highest_filled_state_shares": {"O": 0.9, "Si": 0.02, "Hf": 0.02, "La": 0.02, "Tl": 0.05}, "lowest_empty_state_shares": {"O": 0.4, "Si": 0.0, "Hf": 0.6, "La": 0.0, "Tl": 0.0}, "threshold_shift_V": -0.114, "largest_force_left_eV_per_angstrom": 0.075, "dopants": {"La": {"effective_coordination_number": 4.98, "oxygen_bond_angstrom": 2.393, "share_of_its_oxygens_on_Si": 0.48, "share_of_its_oxygens_on_Hf": 0.63}, "Tl": {"effective_coordination_number": 4.46, "oxygen_bond_angstrom": 2.804, "share_of_its_oxygens_on_Si": 0.73, "share_of_its_oxygens_on_Hf": 0.36}}, "Si_O_Si_bridges": 41, "oxygens_on_one_Si": 15, "O_O_bonds": 0}, "structure_from_the_learned_potentials": {"cell_angstrom": [10.5, 10.5, 29.0], "elements": "O O O Si O O O Si Si Si O O O O Si O O O O O O O O O O Si Si O O O Si Si O Si O O Si O O O Si Si Si O Si O O Si O O O O O O O O Si O Si O O Si Si O Si O Si Si O Si O O O Hf O O Hf O O Hf O O O Hf O O Hf Hf Hf O O Hf Hf O O O Hf Hf O O O O O O O Hf O Hf Hf Hf O O O O O O O Hf O O Hf O O Hf O Hf O O O Hf Hf O Hf O O O O O O O O Hf Hf O O La La O O O O O Tl O La La La O O O La Tl", "tags": "100111011010110110000010100110101110001000001010011100100010110000110111221221111112122221112211212222122111121212221111221121111111212112222121111111111111111111", "positions_angstrom": [[5.612, 8.078, 13.561], [8.244, 7.063, 5.065], [1.873, 1.411, 6.884], [5.955, 3.194, 11.795], [2.539, 3.816, 9.811], [2.296, 6.407, 10.104], [1.326, 9.439, 7.153], [8.016, 5.592, 11.168], [9.758, 2.422, 9.514], [7.905, 9.722, 8.36], [5.801, 0.221, 13.842], [9.821, 8.393, 6.343], [3.876, 7.431, 17.308], [8.252, 0.798, 14.647], [4.308, 3.884, 6.273], [9.602, 2.0, 16.447], [6.023, 1.681, 10.982], [9.495, 9.501, 8.69], [7.973, 9.884, 5.149], [5.726, 4.216, 5.55], [7.394, 2.097, 5.417], [3.8, 10.243, 7.378], [6.889, 2.496, 13.128], [7.485, 3.846, 7.466], [9.571, 5.855, 11.526], [7.238, 3.66, 5.853], [0.405, 1.994, 6.633], [0.559, 1.896, 10.358], [7.249, 4.245, 11.545], [1.698, 5.361, 7.62], [7.039, 7.298, 13.683], [2.68, 9.256, 8.001], [5.108, 3.829, 10.362], [1.626, 0.546, 10.632], [8.47, 1.648, 10.045], [7.784, 0.582, 7.479], [1.443, 4.853, 6.089], [3.001, 4.612, 5.579], [7.826, 0.172, 12.145], [8.394, 4.509, 5.075], [8.338, 4.94, 8.324], [3.43, 1.327, 7.273], [1.965, 6.646, 8.559], [0.536, 7.417, 8.616], [5.384, 9.34, 14.565], [4.382, 4.26, 7.877], [9.386, 4.036, 9.375], [0.031, 8.687, 7.746], [7.431, 8.528, 7.321], [2.191, 9.999, 9.439], [2.799, 1.214, 11.494], [7.042, 6.432, 15.068], [0.649, 3.451, 5.996], [0.347, 5.81, 5.286], [7.089, 9.946, 9.733], [4.195, 2.248, 6.186], [9.213, 5.822, 5.601], [9.158, 5.789, 7.228], [7.301, 0.763, 10.71], [9.852, 1.128, 5.753], [7.291, 6.733, 12.163], [9.629, 0.666, 15.489], [8.248, 0.815, 5.925], [3.086, 7.684, 7.94], [8.273, 8.459, 5.906], [10.147, 2.132, 8.028], [3.621, 4.052, 13.989], [3.976, 3.429, 9.27], [3.798, 1.894, 8.746], [7.191, 0.979, 13.458], [0.799, 10.117, 11.678], [7.695, 5.87, 9.522], [9.188, 0.858, 21.66], [5.265, 9.695, 22.36], [3.588, 3.701, 18.013], [3.991, 2.552, 23.558], [5.464, 6.015, 22.048], [9.131, 9.827, 19.613], [9.46, 7.792, 21.261], [8.058, 4.453, 19.748], [2.134, 2.369, 20.284], [6.41, 4.117, 18.687], [3.792, 9.448, 14.862], [2.884, 7.578, 23.304], [1.007, 4.308, 18.644], [1.096, 4.228, 21.865], [5.358, 2.482, 22.018], [7.818, 0.815, 23.196], [0.427, 6.224, 21.848], [1.382, 7.298, 18.188], [6.208, 3.049, 16.429], [10.44, 5.841, 17.783], [2.644, 4.231, 23.167], [3.445, 9.533, 23.753], [9.036, 3.721, 21.431], [1.042, 7.746, 13.546], [0.026, 2.426, 22.125], [7.505, 0.58, 19.771], [6.064, 7.964, 22.849], [6.913, 5.803, 23.545], [3.851, 4.135, 21.522], [6.379, 4.201, 21.641], [0.495, 0.808, 14.684], [8.778, 9.336, 23.158], [1.19, 8.173, 22.395], [5.118, 2.387, 18.066], [6.711, 9.191, 20.31], [3.949, 9.411, 17.037], [8.255, 7.951, 16.234], [8.039, 7.437, 22.719], [1.267, 9.455, 19.992], [9.187, 2.485, 23.677], [3.792, 9.357, 19.14], [1.513, 2.561, 23.73], [1.615, 5.987, 23.609], [1.168, 0.569, 22.189], [7.217, 6.509, 20.933], [0.469, 9.321, 18.013], [1.055, 0.803, 18.249], [4.251, 5.864, 19.466], [10.276, 9.665, 21.596], [3.918, 7.605, 21.646], [9.45, 5.911, 19.691], [7.949, 2.706, 17.317], [6.202, 10.372, 23.935], [8.083, 7.855, 19.539], [1.989, 9.32, 16.698], [8.768, 4.507, 17.66], [8.405, 2.436, 19.338], [3.092, 7.44, 19.387], [2.548, 0.581, 19.558], [6.83, 0.969, 17.958], [7.95, 4.129, 23.043], [1.013, 4.937, 16.158], [6.482, 0.754, 21.631], [3.695, 0.953, 17.72], [1.903, 6.166, 20.49], [6.712, 2.568, 23.526], [9.343, 5.861, 23.055], [3.868, 0.756, 21.682], [4.069, 5.843, 23.567], [2.662, 4.304, 19.77], [2.744, 0.952, 23.328], [5.342, 2.045, 19.977], [2.387, 4.887, 13.273], [1.27, 4.672, 11.299], [2.12, 6.754, 15.215], [4.739, 3.695, 12.838], [7.093, 7.271, 17.849], [8.239, 8.355, 14.06], [9.702, 6.682, 15.919], [2.996, 2.669, 14.65], [4.826, 6.55, 10.444], [4.074, 5.122, 15.15], [9.994, 8.351, 12.273], [5.453, 5.615, 17.059], [2.464, 0.553, 13.601], [9.493, 9.794, 16.39], [5.98, 9.138, 16.057], [9.458, 7.9, 18.009], [1.599, 2.79, 16.781], [9.277, 4.686, 14.574]]}, "structure_after_r2SCAN": {"cell_angstrom": [10.5, 10.5, 29.0], "elements": "O O O Si O O O Si Si Si O O O O Si O O O O O O O O O O Si Si O O O Si Si O Si O O Si O O O Si Si Si O Si O O Si O O O O O O O O Si O Si O O Si Si O Si O Si Si O Si O O O Hf O O Hf O O Hf O O O Hf O O Hf Hf Hf O O Hf Hf O O O Hf Hf O O O O O O O Hf O Hf Hf Hf O O O O O O O Hf O O Hf O O Hf O Hf O O O Hf Hf O Hf O O O O O O O O Hf Hf O O La La O O O O O Tl O La La La O O O La Tl", "tags": "100111011010110110000010100110101110001000001010011100100010110000110111221221111112122221112211212222122111121212221111221121111111212112222121111111111111111111", "positions_angstrom": [[5.591, 7.905, 13.416], [8.244, 7.063, 5.065], [1.873, 1.411, 6.884], [5.953, 3.078, 11.767], [2.544, 3.804, 9.784], [2.295, 6.403, 10.097], [1.326, 9.439, 7.153], [7.989, 5.452, 11.114], [9.732, 2.391, 9.51], [7.905, 9.722, 8.36], [5.755, 0.03, 13.787], [9.821, 8.393, 6.343], [3.877, 7.012, 17.173], [8.154, 0.563, 14.67], [4.308, 3.884, 6.273], [9.626, 1.58, 16.406], [5.996, 1.584, 10.949], [9.495, 9.501, 8.69], [7.973, 9.884, 5.149], [5.726, 4.216, 5.55], [7.394, 2.097, 5.417], [3.8, 10.243, 7.378], [6.866, 2.346, 13.13], [7.485, 3.846, 7.466], [9.526, 5.766, 11.5], [7.238, 3.66, 5.853], [0.405, 1.994, 6.633], [0.534, 1.87, 10.355], [7.309, 4.062, 11.51], [1.698, 5.361, 7.62], [6.987, 7.082, 13.556], [2.68, 9.256, 8.001], [5.139, 3.781, 10.349], [1.586, 0.518, 10.6], [8.462, 1.586, 10.038], [7.784, 0.582, 7.479], [1.443, 4.853, 6.089], [3.001, 4.612, 5.579], [7.815, 0.068, 12.121], [8.394, 4.509, 5.075], [8.338, 4.94, 8.324], [3.43, 1.327, 7.273], [1.965, 6.646, 8.559], [0.536, 7.417, 8.616], [5.358, 9.122, 14.465], [4.382, 4.26, 7.877], [9.357, 4.009, 9.376], [0.031, 8.687, 7.746], [7.431, 8.528, 7.321], [2.18, 9.988, 9.421], [2.777, 1.133, 11.469], [6.991, 6.142, 14.884], [0.649, 3.451, 5.996], [0.347, 5.81, 5.286], [7.067, 9.894, 9.716], [4.195, 2.248, 6.186], [9.213, 5.822, 5.601], [9.158, 5.789, 7.228], [7.295, 0.694, 10.702], [9.852, 1.128, 5.753], [7.185, 6.566, 12.031], [9.582, 0.286, 15.405], [8.248, 0.815, 5.925], [3.086, 7.684, 7.94], [8.273, 8.459, 5.906], [10.147, 2.132, 8.028], [3.566, 3.758, 13.919], [3.99, 3.422, 9.269], [3.798, 1.894, 8.746], [7.139, 0.819, 13.442], [0.766, 10.046, 11.614], [7.653, 5.828, 9.504], [9.143, 0.364, 21.463], [5.219, 9.201, 22.164], [3.535, 3.23, 17.879], [3.945, 2.058, 23.361], [5.418, 5.522, 21.851], [9.068, 9.35, 19.418], [9.414, 7.309, 21.069], [8.026, 3.968, 19.562], [2.053, 1.883, 20.132], [6.372, 3.606, 18.518], [3.767, 9.192, 14.753], [2.838, 7.084, 23.108], [0.939, 3.822, 18.485], [1.051, 3.734, 21.668], [5.312, 1.988, 21.821], [7.772, 0.322, 22.999], [0.381, 5.731, 21.651], [1.356, 6.794, 17.972], [6.126, 2.615, 16.252], [10.387, 5.36, 17.601], [2.598, 3.737, 22.971], [3.399, 9.039, 23.556], [8.99, 3.223, 21.243], [1.096, 7.443, 13.34], [-0.02, 1.932, 21.928], [7.448, 0.11, 19.574], [6.018, 7.47, 22.653], [6.867, 5.309, 23.348], [3.805, 3.642, 21.326], [6.333, 3.707, 21.444], [0.412, 0.388, 14.545], [8.732, 8.843, 22.962], [1.144, 7.679, 22.198], [5.064, 1.926, 17.885], [6.66, 8.71, 20.134], [3.931, 8.99, 16.9], [8.243, 7.541, 16.078], [7.994, 6.943, 22.523], [1.216, 8.938, 19.809], [9.141, 1.991, 23.481], [3.748, 8.901, 19.006], [1.468, 2.067, 23.533], [1.569, 5.493, 23.412], [1.122, 0.076, 21.993], [7.178, 6.017, 20.74], [0.444, 8.836, 17.826], [1.019, 0.299, 18.086], [4.218, 5.391, 19.304], [10.23, 9.172, 21.4], [3.872, 7.112, 21.45], [9.429, 5.411, 19.538], [7.878, 2.256, 17.128], [6.156, 9.878, 23.739], [8.034, 7.385, 19.358], [1.964, 8.827, 16.522], [8.684, 4.078, 17.465], [8.372, 1.956, 19.144], [3.06, 6.972, 19.194], [2.485, 0.092, 19.409], [6.782, 0.516, 17.763], [7.905, 3.635, 22.846], [0.934, 4.485, 16.006], [6.436, 0.26, 21.434], [3.629, 0.493, 17.574], [1.856, 5.694, 20.298], [6.666, 2.074, 23.329], [9.297, 5.368, 22.859], [3.822, 0.262, 21.485], [4.024, 5.35, 23.37], [2.592, 3.828, 19.608], [2.698, 0.458, 23.132], [5.319, 1.545, 19.79], [2.299, 4.576, 13.252], [1.252, 4.653, 11.265], [2.022, 6.41, 15.135], [4.727, 3.537, 12.796], [7.052, 6.841, 17.669], [8.207, 8.101, 13.963], [9.706, 6.295, 15.711], [2.986, 2.348, 14.548], [4.842, 6.606, 10.326], [3.989, 4.816, 15.093], [10.005, 8.218, 12.224], [5.422, 5.178, 16.92], [2.438, 0.261, 13.486], [9.45, 9.382, 16.252], [5.941, 8.818, 15.942], [9.43, 7.412, 17.854], [1.552, 2.348, 16.635], [9.25, 4.297, 14.358]]}, "run_times": ["melt and quench of 2 cells with the learned potential PET-MAD, 64 runs (162 atoms): 4,202 to 8,250 s each on 4 vCPUs (AMD EPYC).", "r²SCAN relaxation, 127 runs (162 atoms): 141 to 1,299 s each on 16 vCPUs (AMD EPYC, Intel Xeon).", "HSE06 single point, 4 runs (162 atoms): 503 to 770 s each on 16 vCPUs (AMD EPYC, Intel Xeon)."]}